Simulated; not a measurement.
{"formula": "Cs2TeI2Br4", "space_group": "I4/mmm", "property": "band gap", "method": {"name": "HSE06, without phonons or spin–orbit coupling, but for the values that name the coupling", "program": "dft", "known_error": "In our tests on 150 semiconductors to which it gave 1 to 4 eV, HSE06 missed the measured gap by 0.3 eV on average, and was up to about 1 eV too narrow in ionic ones."}, "notes": ["The change that spin–orbit coupling makes to the gap is from HSE06 made self-consistent with it.", "In our tests on 16 gaps under 4 eV, HSE06 with the coupling was 0.2 eV narrower than measured on average, and it can be 1 eV narrower in an ionic crystal.", "Coordinates of k are in the reciprocal axes of the conventional cell."], "values": {"band_gap_eV": 1.93, "gap_type": "indirect", "valence_top_at": "zone-boundary point k = (0, 0, 1)", "conduction_bottom_at": "zone-boundary point k = (0.5, 0, 0.5)", "least_direct_gap_eV": 2.46, "least_direct_gap_at": "zone-boundary point k = (0.5, 0, 0.5)", "band_gap_with_spin_orbit_eV": 1.82, "least_direct_gap_with_spin_orbit_eV": 2.26}, "measured": ["Measured on Cs2TeBr4I2 (alloy, Fm-3m): band gap 1.73 eV (300 K, UV-vis absorption).", "Measured on Cs2TeBr4I2 (alloy, Fm-3m): optical gap 1.73 eV (300 K, UV-visible absorption onset)."], "structure": {"cell": {"a": 7.948, "c": 11.041}, "sites": [["Cs", "4d", 0, 0.5, 0.25], ["Te", "2a", 0, 0, 0], ["I", "4e", 0, 0, 0.2658], ["Br", "8h", 0.242, 0.242, 0]], "relaxed_in": "r²SCAN+rVV10", "starting_structure": "a calculated one from the Open Quantum Materials Database"}, "ground_state": {"method": "r²SCAN+rVV10", "program": "dft", "energy_above_hull_meV_per_atom": 8, "band_gap_eV": 1.59, "band_gap_with_spin_orbit_eV": 1.49, "magnetic_order": "none"}, "notes_on_the_results": {"notes": ["The remaining notes are on the crystal's structure and ground state.", "The crystal's relaxation began in space group I4/m with 9 atoms in the primitive cell, and ended within 0.03 Å of the higher symmetry of space group I4/mmm."]}, "run_times": {"this_property": ["HSE06 single point with band energies, 2 runs (9 atoms): 9 s (16 k-points, bands at 1 k-point) and 13 s (3×3×3 k-mesh, bands at 4 k-points) on 16 vCPUs (AMD EPYC).", "HSE06+SOC single point with band energies (9 atoms, 16 k-points, bands at 1 k-point): 51 s on 16 vCPUs (AMD EPYC).", "Together these used 19 vCPU-minutes."]}}